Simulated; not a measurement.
{"formula": "EuCd2P2", "space_group": "P-3m1", "property": "plasma frequency and Fermi velocity", "method": {"name": "r²SCAN", "program": "The DFT code and BoltzTraP2 26.3.1", "known_error": "In our tests on 28 metals, its plasma frequencies missed the measured ones by 13% in the median and were mostly too high, most of all in the magnets Fe and FeSn, at 1.7 and 2.6 times the measured."}, "notes": ["r²SCAN puts europium's filled 4f states too high, so the real crystal may be a semiconductor, with no Fermi surface.", "These are the figures of the magnetic order that is given, and can change much with that order.", "The remaining notes are on the crystal's structure and ground state.", "r²SCAN can make the volume of a compound of divalent Eu 5% too small.", "r²SCAN can choose the wrong magnetic order in a metal."], "caution": "Some of these results are doubtful; see the notes after them.", "structure": {"cell": {"a": 4.335, "c": 7.112}, "sites": [["Eu", "1a", 0, 0, 0], ["Cd", "2d", "1/3", "2/3", 0.3618], ["P", "2d", "1/3", "2/3", 0.7532]], "relaxed_in": "r²SCAN", "starting_structure": "a calculated one from the Materials Project"}, "values": {"plasma_frequency_eV": null, "rms_fermi_velocity_1e5_m_per_s": null, "resistivity_times_mean_free_path_1e-16_ohm_m2": null, "spin_polarisation_of_current_percent": null}, "measured": ["The measured band gap is 1.23 eV, at 4 K, by infrared transmission, on a single crystal, taken here to be of the form with space group P-3m1 (Nasrallah et al., arXiv:2409.18722, 2024).", "A measured gap includes the effects of vibrations and of spin–orbit coupling, which usually narrow it, and an optical one is lower again by the exciton's binding. Where the gap is indirect, a value that isn't said to be direct or indirect may be the lowest direct gap."], "ground_state": {"method": "r²SCAN", "program": "dft", "energy_above_hull_meV_per_atom": 0, "magnetic_order": "ferromagnetic", "kind_of_order_is_decided_in_this_method": false}, "notes_on_the_results": {"notes": ["A gap has been measured in this crystal, though the bands that are used here have none. So it may really be no metal, and the results hold only for the calculated state.", "BoltzTraP2 interpolated the bands from 1510 irreducible k-points. The sums over the Fermi surface are at 300 K, without spin–orbit coupling. The plasma frequency is Drude's, unscreened. All electrons are taken to have one mean free path λ, which isn't calculated. Correlations that make electrons heavier are left out. The figures below failed a check, so they are only a guide, and aren't given as values.", "The plasma frequency is 0.23 eV in the ab plane and 0.11 along c, with a root mean square of 0.20. The root-mean-square velocity is 1.95 × 10⁵ m/s.", "The resistivity times λ is 2200 × 10⁻¹⁶ Ω m² in the ab plane and 6500 along c, with a harmonic mean of 2800. A product of over 999 isn't given as a value, since it is only rough, and the k-mesh's noise can make it far too low.", "The mean plasma frequency is 0.20 eV for the majority spin and 0.01 eV for the minority spin, which add in squares. In these sums the two spins have 0.01 and 0.00 states per eV and atom. With one relaxation time, the current's spin polarisation is 99%, in favour of the majority spin.", "With under 0.02 states per eV and atom at the Fermi level the sums are unsure, since the k-meshes may miss or misjudge such small pockets of carriers. The valence and conduction bands overlap by next to nothing, if at all, so the number of carriers depends strongly on the temperature.", "A plasma frequency under 0.2 eV may be mostly the k-mesh's noise.", "The remaining notes are on the crystal's structure and ground state.", "The magnetic order is undecided, since the lowest states are too close to rank with confidence.", "r²SCAN puts europium's filled 4f states too high, which often closes a gap, and then makes its magnetic order unreliable. In that functional the crystal's electrons nearly fill whole bands, so the real one may well be a semiconductor."]}, "run_times": {"this_property": ["r²SCAN single point with band energies, 8 runs (5 atoms, 1,176 k-points, spin-polarised): from 11 s (bands at 82 k-points) to 24 s (bands at 755 k-points) on 16 vCPUs (AMD EPYC), summing to 2.3 min.", "BoltzTraP2, band interpolation and Boltzmann transport, 4 runs (5 atoms, 11 bands): from 6 s (523 irreducible k-points) to 18 s (1,510 irreducible k-points) on 4 vCPUs (AMD EPYC), summing to 38 s.", "Together these used 40 vCPU-minutes."]}}